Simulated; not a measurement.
{"formula": "CoO", "space_group": "Fm-3m", "property": "cell", "units": {"volume": "Å³ per atom", "a": "Å"}, "notes": ["The measured volume is a single paper's, mostly at room temperature, and other papers' can differ from it by 1 or 2%.", "A calculated cell leaves out zero-point and thermal expansion, unless its method names them.", "The starting structure is a measured one from the Crystallography Open Database, with 2 atoms in the primitive cell.", "The ground states with a U are in r²SCAN+U (U = 2.3 eV on Co) and PBE+U (U = 3.32 eV on Co).", "Each ground state has the lowest of a few collinear magnetic orders, which needn't be the real crystal's.", "A method without structure_from relaxed the crystal itself. Its time sums all of its runs on this crystal, with any search of magnetic orders. A method with structure_from starts from that ground state, whose runs its time leaves out, and so does one with relaxed_again_from, which then relaxes the crystal by its own method. Runs on elements and free atoms, which many crystals share, are mostly left out too. Machines differ, so like runs' times can differ severalfold. K-points are counted before symmetry."], "notes_on_several_methods": [{"methods": ["LDA", "AM05", "BLYP", "PBE", "PBEsol", "revPBE", "RPBE", "BEEF-vdW", "optB86b-vdW", "optB88-vdW", "PBE+D3", "rev-vdW-DF2", "revPBE+D3", "rVV10", "vdW-DF-cx", "vdW-DF3-opt2", "MS2"], "note": "The ground state's runs didn't search the filling of the open d or f shell, so a state of lower energy, perhaps with a gap, may have been missed."}], "caution": "Some of these results are doubtful; see the notes after them.", "calculated": {"learned potentials": [{"method": "PET-OMATPES (a learned potential that was trained on r²SCAN), at its own relaxed structure and not DFT's", "program": "UPET 0.3.1; MACE 0.3.16; ASE 3.30", "calculation": "a look by learned potentials", "values": {"volume": 9.32}, "vCPU_hours": 0.16, "longest_run": "The learned potentials MACE-MPA-0, PET-MAD, PET-OMat and PET-OMATPES, relaxation in each (8 atoms): 48 s on 4 vCPUs (AMD EPYC)"}], "the local density approximation": [{"method": "LDA", "program": "our DFT code", "values": {"volume": 8.36}, "magnetic_order": "antiferromagnetic", "vCPU_hours": 2.4, "longest_run": "Our DFT code, LDA relaxation (4 atoms, 6,250 k-points, spin-polarised, 6 steps): 2.6 min on 16 vCPUs (Intel Xeon)"}], "GGAs": [{"method": "AM05", "program": "VASP 6.6.1", "values": {"volume": 8.71}, "magnetic_order": "antiferromagnetic"}, {"method": "BLYP", "program": "our DFT code", "values": {"volume": 9.69}, "magnetic_order": "antiferromagnetic", "vCPU_hours": 1.6, "longest_run": "Our DFT code, BLYP relaxation (2 atoms, 17×17×17 k-mesh, spin-polarised, 8 steps): 3.2 min on 4 vCPUs (Intel Xeon)"}, {"method": "PBE", "program": "VASP 6.6.1", "values": {"volume": 9.24}, "magnetic_order": "antiferromagnetic"}, {"method": "PBE", "program": "our DFT code", "values": {"volume": 9.22}, "magnetic_order": "antiferromagnetic", "vCPU_hours": 0.64, "longest_run": "Our DFT code, PBE relaxation (4 atoms, 864 k-points, spin-polarised, 12 steps): 67 s on 4 vCPUs (Intel Xeon)"}, {"method": "PBEsol", "program": "our DFT code", "values": {"volume": 8.73}, "magnetic_order": "antiferromagnetic", "vCPU_hours": 0.59, "longest_run": "Our DFT code, PBEsol single point with band energies (4 atoms, 6,250 k-points, bands at 610 k-points, spin-polarised): 1.9 min on 4 vCPUs (Intel Xeon)"}, {"method": "PBEsol", "program": "VASP 6.6.1", "values": {"volume": 8.75}, "magnetic_order": "antiferromagnetic"}, {"method": "revPBE", "program": "our DFT code", "values": {"volume": 9.47}, "magnetic_order": "antiferromagnetic", "vCPU_hours": 2.0, "longest_run": "Our DFT code, revPBE relaxation (4 atoms, 5,324 k-points, spin-polarised, 7 steps): 3.4 min on 16 vCPUs (Intel Xeon)"}, {"method": "RPBE", "program": "our DFT code", "values": {"volume": 9.9, "a": 4.294}, "magnetic_order": "antiferromagnetic", "vCPU_hours": 3.3, "longest_run": "Our DFT code, RPBE relaxation (4 atoms, 5,324 k-points, spin-polarised, 6 steps): 4.7 min on 16 vCPUs (Intel Xeon)"}], "GGAs with dispersion forces": [{"method": "BEEF-vdW", "program": "VASP 6.6.1", "values": {"volume": 9.84, "a": 4.285}, "magnetic_order": "antiferromagnetic"}, {"method": "optB86b-vdW", "program": "VASP 6.6.1", "values": {"volume": 8.99}, "magnetic_order": "antiferromagnetic"}, {"method": "optB88-vdW", "program": "VASP 6.6.1", "values": {"volume": 9.17}, "magnetic_order": "antiferromagnetic"}, {"method": "PBE+D3", "program": "our DFT code", "caution": "Some of these results are doubtful; see the notes after them.", "values": {"volume": 9.66}, "magnetic_order": "antiferromagnetic", "vCPU_hours": 1.7, "longest_run": "Our DFT code, PBE+D3 relaxation (4 atoms, 864 k-points, spin-polarised, 17 steps): 3.2 min on 4 vCPUs (Intel Xeon)"}, {"method": "rev-vdW-DF2", "program": "VASP 6.6.1", "values": {"volume": 9.02}, "magnetic_order": "antiferromagnetic"}, {"method": "rVV10", "program": "VASP 6.6.1", "values": {"volume": 9.44}, "magnetic_order": "antiferromagnetic"}, {"method": "vdW-DF-cx", "program": "VASP 6.6.1", "values": {"volume": 8.84}, "magnetic_order": "antiferromagnetic"}, {"method": "vdW-DF2", "program": "VASP 6.6.1", "values": {"volume": 10.35, "a": 4.358}, "magnetic_order": "antiferromagnetic"}, {"method": "vdW-DF3-opt2", "program": "VASP 6.6.1", "values": {"volume": 8.97}, "magnetic_order": "antiferromagnetic"}], "meta-GGAs": [{"method": "MS2", "program": "VASP 6.6.1", "notes": ["In our tests on magnetic metals, MS2's runs in VASP on one structure settled in states up to 0.17 eV per atom apart."], "values": {"volume": 9.48}, "magnetic_order": "antiferromagnetic", "notes_on_the_results": {"notes": ["Its relaxed structure has space group I4/mmm."]}}, {"method": "revTPSS", "program": "VASP 6.6.1", "values": {"volume": 9.43, "a": 4.226}, "magnetic_order": "antiferromagnetic"}, {"method": "r²SCAN", "program": "our DFT code", "values": {"volume": 9.46, "a": 4.23}, "magnetic_order": "antiferromagnetic", "vCPU_hours": 1.3, "longest_run": "Our DFT code, r²SCAN relaxation (2 atoms, 17×17×17 k-mesh, spin-polarised, 10 steps): 3.4 min on 4 vCPUs (Intel Xeon)"}, {"method": "r²SCAN", "program": "VASP 6.6.1", "values": {"volume": 9.47, "a": 4.232}, "magnetic_order": "antiferromagnetic"}, {"method": "r²SCAN", "program": "ABINIT 10.8.3", "values": {"volume": 9.48, "a": 4.232}, "magnetic_order": "antiferromagnetic"}, {"method": "r²SCAN+D3", "program": "our DFT code", "caution": "Some of these results are doubtful; see the notes after them.", "values": {"volume": 9.61, "a": 4.253}, "magnetic_order": "antiferromagnetic", "vCPU_hours": 0.82, "longest_run": "Our DFT code, r²SCAN+D3 relaxation (2 atoms, 17×17×17 k-mesh, spin-polarised, 17 steps): 1.8 min on 4 vCPUs (Intel Xeon)"}, {"method": "r²SCAN+D4", "program": "our DFT code", "values": {"volume": 9.4, "a": 4.222}, "magnetic_order": "antiferromagnetic", "vCPU_hours": 0.78, "longest_run": "Our DFT code, r²SCAN+D4 relaxation (2 atoms, 17×17×17 k-mesh, spin-polarised, 10 steps): 77 s on 4 vCPUs (Intel Xeon)"}, {"method": "r²SCAN+rVV10", "program": "our DFT code", "values": {"volume": 9.37, "a": 4.216}, "magnetic_order": "antiferromagnetic", "vCPU_hours": 6.3, "longest_run": "Our DFT code, r²SCAN+rVV10 relaxation (4 atoms, 5,324 k-points, spin-polarised, 17 steps): 10 min on 16 vCPUs (Intel Xeon)"}], "functionals with a Hubbard U": [{"method": "PBE+U", "program": "our DFT code", "values": {"volume": 9.99}, "magnetic_order": "antiferromagnetic", "vCPU_hours": 0.78, "longest_run": "Our DFT code, PBE+U relaxation (4 atoms, 256 k-points, spin-polarised, 13 steps): 3.3 min on 4 vCPUs (Intel Xeon)"}, {"method": "r²SCAN+U", "program": "our DFT code", "values": {"volume": 9.67}, "magnetic_order": "antiferromagnetic", "vCPU_hours": 0.44, "longest_run": "Our DFT code, r²SCAN+U relaxation (4 atoms, 256 k-points, spin-polarised, 10 steps): 69 s on 4 vCPUs (Intel Xeon)"}, {"method": "r²SCAN+U, at 300 K with vibrations", "program": "Our DFT code; the learned potential PET-OMat", "structure_from": "r²SCAN+U", "calculation": "quasi-harmonic phonons", "magnetic_order_of_its_ground_state": "antiferromagnetic", "notes": ["Learned potentials only chose its wavevectors and screened its stability."], "values": {"volume": 9.8}, "details": {"volume": "and 9.67 without them"}, "vCPU_hours": 31, "longest_run": "Our DFT code, r²SCAN+U single point (16 atoms, 108 k-points, spin-polarised): 4.6 min on 16 vCPUs (Intel Xeon)"}], "hybrid functionals": [{"method": "B3LYP", "program": "our DFT code", "values": {"volume": 9.9, "a": 4.295}, "magnetic_order": "antiferromagnetic", "vCPU_hours": 4.0, "longest_run": "Our DFT code, B3LYP relaxation (2 atoms, 8×8×8 k-mesh, spin-polarised, 8 steps): 3.7 min on 16 vCPUs (Intel Xeon)"}, {"method": "HSE06", "program": "our DFT code", "values": {"volume": 9.6, "a": 4.25}, "magnetic_order": "antiferromagnetic", "vCPU_hours": 4.9, "longest_run": "Our DFT code, HSE06 relaxation (2 atoms, 8×8×8 k-mesh, spin-polarised, 6 steps): 8.0 min on 16 vCPUs (Intel Xeon)"}, {"method": "HSEsol", "program": "our DFT code", "values": {"volume": 9.28, "a": 4.202}, "magnetic_order": "antiferromagnetic", "vCPU_hours": 3.3, "longest_run": "Our DFT code, r²SCAN relaxation (2 atoms, 17×17×17 k-mesh, spin-polarised, 10 steps): 3.4 min on 4 vCPUs (Intel Xeon)"}, {"method": "PBE0", "program": "our DFT code", "values": {"volume": 9.6, "a": 4.25}, "magnetic_order": "antiferromagnetic", "vCPU_hours": 6.8, "longest_run": "Our DFT code, PBE0 relaxation (2 atoms, 8×8×8 k-mesh, spin-polarised, 6 steps): 11 min on 16 vCPUs (Intel Xeon)"}, {"method": "r²SCAN0", "program": "our DFT code", "values": {"volume": 9.49, "a": 4.235}, "magnetic_order": "antiferromagnetic", "vCPU_hours": 4.7, "longest_run": "Our DFT code, r²SCAN0 relaxation (2 atoms, 8×8×8 k-mesh, spin-polarised, 6 steps): 6.0 min on 16 vCPUs (Intel Xeon)"}, {"method": "r²SCANh", "program": "our DFT code", "values": {"volume": 9.49, "a": 4.234}, "magnetic_order": "antiferromagnetic", "vCPU_hours": 3.3, "longest_run": "Our DFT code, r²SCAN relaxation (2 atoms, 17×17×17 k-mesh, spin-polarised, 10 steps): 3.4 min on 4 vCPUs (Intel Xeon)"}]}, "without_a_value": [{"methods": ["LAK in VASP"], "why": "It gave no result. The electrons settled in another state when the bands were calculated."}, {"methods": ["SCAN in VASP"], "why": "Our set-up doesn't run it."}, {"methods": ["r²SCAN-L in VASP"], "why": "Our set-up doesn't run it."}, {"methods": ["OFR2 in VASP"], "why": "Our set-up doesn't run it."}, {"methods": ["AFQMC on the volume"], "why": "Our set-up doesn't run it: As it's set up here, AFQMC walks closed shells at one k-point, so it takes only an insulator without moments, and this crystal isn't one."}], "notes_on_the_results": {"notes_on_several_methods": [{"methods": ["LDA", "AM05", "BLYP", "PBE", "PBEsol", "revPBE", "optB86b-vdW", "optB88-vdW", "PBE+D3", "rev-vdW-DF2", "revPBE+D3", "rVV10", "vdW-DF-cx", "vdW-DF3-opt2"], "note": "Its relaxed structure has space group R-3m."}, {"methods": ["PBE+D3", "revPBE+D3", "r²SCAN+D3", "HSE06+D3"], "note": "D3's coefficients change steeply with this crystal's size, which may have given it a false cell, energy, modulus or magnetic order."}]}}